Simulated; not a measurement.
{"formula": "Pb2P2Se6", "space_group": "P2_1/c", "property": "refractive index and optical absorption", "method": {"name": "r²SCAN+rVV10 by independent particles, moved to HSE06's gap, without excitons, local fields, phonons or spin–orbit coupling", "program": "dft", "known_error": "In our tests on 54 crystals with direct gaps over 1.2 eV, it missed the refractive index measured below the gap by 3% on average, while Abbe numbers were about a quarter too high, and absorption near the edge was often only half the measured."}, "notes": ["If p, d or f levels of Pb form a band edge, spin–orbit coupling mixes them, which can brighten a weak or forbidden transition, though not one that parity forbids, and can shrink the spread between polarisations.", "The onsets share the error of HSE06's gap. In our tests on 56 compounds of Tl, Pb or Bi, HSE06 without spin–orbit coupling missed the measured gap by 0.5 eV on average, and was usually too wide.", "Coordinates of k are in the reciprocal axes of the conventional cell.", "The remaining notes are on the crystal's structure and ground state.", "Without spin–orbit coupling, the gap in r²SCAN+rVV10 of a compound of Pb, Bi or Po can be far wider than the real one, as it is in PbTe and Bi₂Te₃.", "With spin–orbit coupling a gap in r²SCAN+rVV10 is usually too narrow, so it needn't be nearer the real one than the gap without."], "caution": "Some of these results are doubtful; see the notes after them.", "values": {"refractive_index_at_long_wavelengths": 3.03, "electronic_permittivity": 9.2, "refractive_index_at_589_nm": 3.43, "refractive_index_at_589_nm_by_polarisation": {"at 8° from a": 3.39, "along b": 3.42, "nearly perpendicular to the ab plane": 3.49}, "birefringence_at_long_wavelengths": 0.069, "birefringence_at_589_nm": 0.095, "abbe_number": null, "onset_of_direct_absorption_at_1_per_μm_eV": 2.57, "onset_above_band_gap_eV": 0.26, "onset_of_direct_absorption_at_10_per_μm_eV": 2.84, "direct_absorption_at_589_nm_per_μm": 0, "efficiency_of_an_ideal_solar_cell_0.5_μm_thick_by_direct_absorption_percent": 10.4}, "structure": {"cell": {"a": 6.955, "b": 7.669, "c": 11.829, "beta": 124.43}, "sites": [["Pb", "4e", 0.2148, 0.1125, 0.2522], ["P", "4e", 0.1236, 0.6079, 0.0635], ["Se", "4e", 0.1082, 0.192, 0.9441], ["Se", "4e", 0.2779, 0.7022, 0.956], ["Se", "4e", 0.3755, 0.0028, 0.7659]], "relaxed_in": "r²SCAN+rVV10", "starting_structure": "a calculated one from the Materials Project"}, "ground_state": {"method": "r²SCAN+rVV10", "program": "dft", "energy_above_hull_meV_per_atom": 0, "magnetic_order": "none"}, "notes_on_the_results": {"notes": ["Every transition is moved up by 0.40 eV, which makes the least direct gap 2.42 eV, as in HSE06. The band gap in HSE06 is 2.32 eV, and without phonons nothing is absorbed between the two.", "The transition across r²SCAN+rVV10's least direct gap, at a point near k = (0.43, 0.01, −0.64), is weak: its Kane energy 2|p|²/m is 0.20 eV, as a mean over polarisations. The first transition at that point whose mean Kane energy is 1 eV or more lies 0.81 eV higher.", "Some polarisation reaches 1 per μm at 2.54 eV, and at 2.64 eV all of them do, a spread of 0.09 eV. The first polarisation lies at 46° from a and the last along c, 80° apart.", "Up to 9 eV, the mean ε₂, smoothed by 0.1 eV, has a peak of 17 at 4.1 eV.", "The mean index rises by 0.5180 from 656 to 486 nm, for an Abbe number of 4.7, which doesn't count, since the crystal absorbs at or near those wavelengths.", "Sunlight (AM1.5G) offers 8.7 mA/cm² above the band gap of 2.32 eV, of which a film 500 nm thick on a mirror, with no reflection at its front, absorbs 5.7 by direct transitions. With only the radiative loss of a perfect absorber with that gap, a film's efficiency would be 10.4%.", "Spin–orbit coupling, which is left out, narrows the least direct gap by 0.27 eV, and may move the onsets by as much.", "The remaining notes are on the crystal's structure and ground state.", "The ground state's band edges weren't searched for again with spin–orbit coupling, so its gap with that may be too wide."]}, "run_times": {"this_property": ["HSE06 single point with band energies (20 atoms, 24 k-points, bands at 10 k-points): 45 s on 32 vCPUs (AMD EPYC).", "r²SCAN+rVV10 single point with independent-particle optics (20 atoms, 36 k-points, 18-point k-mesh for the optics, 228 bands, k·p interpolation between the k-points): 35 s on 16 vCPUs (AMD EPYC).", "r²SCAN+rVV10 single point with independent-particle optics (20 atoms, 36 k-points, 1 k-point for the optics, 36 empty bands): 23 s on 16 vCPUs (AMD EPYC).", "Together these used 39 vCPU-minutes."]}}